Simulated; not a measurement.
{"formula": "Ta4Cr3", "space_group": "P6/mmm", "property": "a calculation that gave no result", "of": {"calculation": "small strains"}, "method": {"name": "small strains, for the crystal as relaxed in r²SCAN", "program": "The DFT code for the ground state"}, "notes": ["The remaining notes are on the crystal's structure and ground state.", "r²SCAN puts the magnetic metals Cr, Fe and Co too low in energy beside many of their compounds, so one that has been made can seem unstable, most of all where that element is among its competing phases.", "r²SCAN can give a metal moments that are too large, or that the real one lacks, and can choose the wrong order."], "structure": {"cell": {"a": 4.893, "c": 5.215}, "sites": [["Ta", "2c", "1/3", "2/3", 0], ["Ta", "2e", 0, 0, 0.2477], ["Cr", "3g", 0.5, 0, 0.5]], "relaxed_in": "r²SCAN", "starting_structure": "a calculated one from the Alexandria database"}, "ground_state": {"method": "r²SCAN", "program": "dft", "energy_above_hull_meV_per_atom": 71, "magnetic_order": "ferrimagnetic", "kind_of_order_is_decided_in_this_method": false}, "notes_on_the_results": {"notes": ["A strained cell's electrons did not reach self-consistency."]}, "run_times": {"this_calculation": ["r²SCAN relaxation in a fixed cell for the elastic constants, 6 runs (7 atoms, 2,548 k-points, spin-polarised): from 68 s to 1.9 min (both of those: 3 steps) on 16 vCPUs (AMD EPYC), summing to 9.3 min.", "r²SCAN relaxation in a fixed cell for the elastic constants (7 atoms, 2,548 k-points, spin-polarised, 3 steps): 14 min on 16 vCPUs (AMD EPYC).", "r²SCAN relaxation in a fixed cell for the elastic constants, with its SCF unconverged, 4 runs (7 atoms, 2,548 k-points, spin-polarised): from 8.9 min to 32 min (1 step) on 16 vCPUs (AMD EPYC), summing to 83 min.", "Together these used 28 vCPU-hours."]}}